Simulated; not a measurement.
{"material": "amorphous Hf₄₆Ti₂₉Al₁₄Si₁₁ oxide", "family": "amorphous high-κ oxides", "design": {"base": "Hf", "second": "Al", "second_percent": 14, "third": "Si", "third_percent": 11, "fourth": "Ti", "fourth_percent": 29, "nitrogen": 0}, "nominal_atomic_percent": {"Al": 4.78, "Hf": 15.7, "O": 65.87, "Si": 3.75, "Ti": 9.9}, "method": "One cell of this glass, which learned potentials quenched from the melt and DFT then relaxed. One cell's values scatter about the glass's. Springs kept the hot anions from pairing. So fast a quench leaves more disorder than a real glass has, and the composition may really crystallise or unmix. VASP then calculated the cells in r²SCAN+rVV10 at one k-point, without spin. A cell counts as relaxed if no force is over 0.15 eV/Å. A learned potential proposes how the ions follow a strain or a field, and directions in which it slides are pinned. That can leave one cell's modulus a fifth too high. The moduli are Voigt's averages, an upper bound. Neighbours are counted within 1.32 times the cation's usual distance to its three nearest anions, and their means are over the cations. The mean bond length averages each kind of bond's median. The formation energy is from the elements' crystals and molecules, whose runs had their own cutoff and k-meshes, with no correction. The electrons' responses are plain r²SCAN's. The spectrum is of independent electrons on a finer mesh, with the empty bands raised by HSE06's shift. Tauc's line is fitted where α is 30,000 to 200,000 per cm, and no gap is given where it ends well below the cells' lowest transitions. The index is at 633 nm, from ε∞ in a finite field, with that spectrum's dispersion.", "check_against_measurements": {"summary": "Against measurements on dense films and bulk glasses of oxides and oxynitrides, this method's mean error, and its root-mean-square error in a change, were: density 1% low and 5% (45 cases); Young's modulus 18% low and 21% (29 cases); index 1% high and 3% (34 cases); dielectric constant κ 3% low and 37% (76 cases); Tauc gap 13% low and 23% (31 cases, and 1 with no value). Over amorphous materials of all sorts, they were 1% high and 2% for 50 bond lengths, and 1% high and 13% for 53 coordination numbers. No formation energy or thermal conductivity was compared.", "properties": {"density": {"bar": "met", "least_change_taken_as_resolved": "12%"}, "Young's modulus": {"bar": "missed, with an error in a change of 21% (23% among films), against a bar of 11% and 64% for predicting no change", "least_change_taken_as_resolved": "26%"}, "refractive index": {"bar": "missed, with an error in a change of 4.1% among films, against a bar of 3.5% and 19% for predicting no change", "least_change_taken_as_resolved": "7%"}, "dielectric constant κ": {"bar": "missed, with an error in a change of 37% (45% among films), against a bar of 15% and 90% for predicting no change", "least_change_taken_as_resolved": "57%"}, "Tauc gap": {"bar": "missed, with an error in a change of 23%, against a bar of 9% and 39% for predicting no change", "least_change_taken_as_resolved": "26%"}, "mean bond length": {"bar": "missed, with an error in a change of 2.7% among films, against a bar of 2% and 22% for predicting no change", "least_change_taken_as_resolved": "4%"}, "mean coordination number": {"bar": "missed, with an error in a change of 13% (15% among films), against a bar of 10% and 69% for predicting no change", "least_change_taken_as_resolved": "17%"}}}, "atoms_in_the_cell": {"Al": 4, "Hf": 16, "O": 66, "Si": 4, "Ti": 10}, "density_g_per_cm3": 6.665, "youngs_modulus_gpa": 136.5, "mean_coordination": 5.853, "mean_bond_length_angstrom": 1.997, "formation_energy_ev_per_atom": -3.458, "bulk_modulus_gpa": 114.103, "shear_modulus_gpa": 52.475, "failures": [], "structure_from_the_learned_potential": {"cubic_cell_side_angstrom": 10.475, "positions_angstrom": {"Al": [[8.648, 4.767, 3.146], [6.406, 6.042, 4.768], [0.668, 2.015, 3.933], [5.583, 2.013, 1.743]], "Hf": [[7.586, 9.84, 1.153], [2.58, 7.788, 4.777], [5.328, 0.443, 8.919], [6.155, 6.807, 1.345], [9.405, 7.466, 2.074], [5.063, 9.563, 6.06], [10.314, 1.055, 9.462], [3.83, 7.793, 8.588], [7.16, 2.228, 7.036], [0.475, 7.982, 9.1], [5.716, 5.155, 7.804], [0.941, 10.38, 1.681], [1.856, 5.273, 7.618], [8.908, 5.725, 7.875], [0.182, 4.585, 0.094], [3.7, 4.14, 10.263]], "O": [[8.794, 9.018, 5.356], [6.78, 1.958, 9.053], [1.158, 1.728, 7.976], [8.746, 0.79, 0.333], [5.441, 8.746, 1.573], [4.357, 5.855, 0.907], [1.759, 5.92, 5.514], [7.021, 2.983, 1.011], [9.467, 2.918, 10.128], [1.036, 1.521, 0.506], [5.216, 0.665, 0.632], [0.164, 3.61, 4.51], [3.614, 9.694, 4.471], [7.209, 0.967, 2.377], [2.079, 1.165, 3.273], [9.484, 9.45, 1.824], [9.866, 6.865, 6.34], [8.937, 7.639, 8.779], [6.971, 9.792, 9.628], [3.811, 2.105, 9.136], [9.111, 1.673, 7.82], [3.014, 6.704, 3.093], [8.022, 3.092, 3.231], [2.068, 4.96, 1.27], [7.631, 8.37, 3.004], [10.36, 4.34, 6.888], [8.559, 5.123, 9.823], [7.775, 7.859, 0.508], [5.579, 8.743, 7.879], [4.359, 3.343, 1.501], [5.695, 7.036, 9.698], [5.546, 5.834, 3.176], [6.606, 10.242, 4.675], [4.778, 1.286, 3.153], [7.888, 5.913, 2.02], [4.079, 9.436, 9.825], [6.333, 7.823, 5.163], [0.883, 8.635, 5.1], [2.942, 9.84, 1.671], [9.779, 3.99, 1.856], [6.188, 0.511, 7.045], [10.456, 9.242, 7.526], [0.302, 5.859, 8.816], [1.959, 7.402, 7.815], [1.853, 4.062, 9.357], [1.024, 8.191, 2.35], [3.846, 7.88, 6.32], [0.11, 6.634, 0.647], [3.719, 0.074, 7.474], [8.558, 1.871, 5.501], [10.062, 6.105, 3.504], [5.205, 5.255, 5.806], [0.689, 1.257, 5.513], [2.786, 3.595, 6.744], [0.52, 9.68, 10.164], [3.78, 5.656, 8.439], [3.65, 1.606, 5.453], [7.085, 6.612, 7.532], [7.594, 4.121, 7.721], [5.241, 3.201, 7.268], [3.524, 3.979, 4.027], [10.059, 1.311, 2.754], [2.41, 7.561, 10.247], [7.995, 5.305, 4.768], [6.135, 2.638, 5.094], [5.718, 4.328, 9.684]], "Si": [[10.128, 8.506, 6.133], [7.431, 8.852, 4.52], [4.325, 9.757, 0.932], [3.507, 0.826, 3.996]], "Ti": [[7.316, 1.673, 4.165], [3.905, 5.036, 2.641], [2.93, 1.803, 7.553], [1.976, 6.923, 1.405], [4.373, 3.446, 5.576], [7.114, 8.034, 9.012], [0.056, 5.365, 5.11], [10.244, 2.346, 6.519], [8.879, 2.29, 1.597], [7.448, 3.555, 9.827]]}}, "structure_relaxed_by_dft": {"cubic_cell_side_angstrom": 10.473, "positions_angstrom": {"Al": [[8.652, 4.773, 3.137], [6.419, 6.04, 4.794], [0.661, 2.009, 3.936], [5.591, 2.027, 1.741]], "Hf": [[7.577, 9.843, 1.163], [2.585, 7.787, 4.786], [5.349, 0.449, 8.924], [6.157, 6.826, 1.348], [9.406, 7.455, 2.045], [5.054, 9.592, 6.066], [10.31, 1.024, 9.461], [3.834, 7.79, 8.603], [7.181, 2.205, 7.033], [0.462, 7.963, 9.097], [5.69, 5.09, 7.788], [0.92, 10.362, 1.698], [1.858, 5.279, 7.606], [8.882, 5.728, 7.835], [0.177, 4.59, 0.061], [3.684, 4.172, 10.281]], "O": [[8.789, 9.034, 5.335], [6.781, 1.972, 9.052], [1.154, 1.747, 8.001], [8.752, 0.788, 0.345], [5.446, 8.767, 1.575], [4.303, 5.9, 0.948], [1.752, 5.937, 5.527], [7.033, 2.977, 1.011], [9.472, 2.912, 10.106], [1.008, 1.509, 0.527], [5.229, 0.678, 0.627], [0.217, 3.631, 4.453], [3.617, 9.674, 4.455], [7.208, 0.975, 2.381], [2.05, 1.136, 3.275], [9.476, 9.443, 1.845], [9.857, 6.875, 6.326], [8.912, 7.638, 8.749], [6.967, 9.789, 9.64], [3.809, 2.156, 9.207], [9.108, 1.639, 7.825], [3.005, 6.677, 3.118], [8.025, 3.104, 3.231], [2.03, 4.952, 1.234], [7.61, 8.357, 2.987], [10.337, 4.332, 6.862], [8.552, 5.126, 9.794], [7.782, 7.857, 0.505], [5.568, 8.757, 7.887], [4.394, 3.388, 1.524], [5.662, 7.078, 9.742], [5.567, 5.852, 3.192], [6.59, 10.242, 4.663], [4.748, 1.276, 3.104], [7.884, 5.909, 2.011], [4.08, 9.451, 9.823], [6.34, 7.814, 5.178], [0.89, 8.648, 5.097], [2.933, 9.837, 1.674], [9.768, 3.997, 1.832], [6.234, 0.482, 7.056], [10.446, 9.241, 7.529], [0.279, 5.853, 8.779], [1.96, 7.394, 7.816], [1.848, 4.068, 9.331], [1.029, 8.165, 2.338], [3.845, 7.902, 6.338], [0.106, 6.643, 0.607], [3.749, 0.149, 7.49], [8.596, 1.889, 5.504], [10.059, 6.099, 3.483], [5.223, 5.205, 5.794], [0.705, 1.26, 5.521], [2.792, 3.594, 6.736], [0.504, 9.657, 10.176], [3.783, 5.647, 8.441], [3.673, 1.578, 5.419], [7.026, 6.579, 7.559], [7.577, 4.107, 7.708], [5.218, 3.127, 7.268], [3.514, 3.969, 4.037], [10.029, 1.305, 2.776], [2.417, 7.554, 10.237], [8.011, 5.307, 4.774], [6.152, 2.607, 5.087], [5.71, 4.349, 9.706]], "Si": [[10.12, 8.517, 6.121], [7.415, 8.85, 4.508], [4.321, 9.774, 0.935], [3.497, 0.8, 3.964]], "Ti": [[7.361, 1.672, 4.161], [3.96, 5.042, 2.675], [2.951, 1.864, 7.625], [2.004, 6.904, 1.401], [4.378, 3.382, 5.545], [7.095, 8.029, 9.016], [0.066, 5.355, 5.085], [10.271, 2.331, 6.556], [8.898, 2.291, 1.584], [7.453, 3.563, 9.828]]}}, "run_times": ["melt and quench on the learned potential PET-MAD-S 1.6 (with VASP's single points, to correct its pressure), 6 runs (100 to 102 atoms): 6,930 to 21,890 s each on 4 vCPUs (AMD EPYC).", "r²SCAN+rVV10 relaxation in VASP, 6 runs (100 to 102 atoms): 427 to 6,207 s each on 16 vCPUs (AMD EPYC, Intel Xeon).", "r²SCAN response to a field in VASP, 4 runs (100 to 102 atoms): 892 to 2,267 s each on 16 vCPUs (AMD EPYC, Intel Xeon).", "r²SCAN+rVV10 force constants in VASP, 4 runs (100 to 102 atoms): 647 to 1,504 s each on 16 vCPUs (AMD EPYC, Intel Xeon).", "r²SCAN+rVV10 elastic constants in VASP, 6 runs (100 to 102 atoms): 1,078 to 1,934 s each on 16 vCPUs (AMD EPYC, Intel Xeon).", "HSE06 levels in VASP, 4 runs (100 to 102 atoms): 191 to 322 s each on 16 vCPUs (AMD EPYC, Intel Xeon).", "r²SCAN optical spectrum in VASP, 4 runs (100 to 102 atoms): 603 to 1,036 s each on 16 vCPUs (AMD EPYC, Intel Xeon)."]}